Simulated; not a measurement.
{"formula": "C26H8F2N4S4", "space_group": "P-1", "property": "orbital make-up of the electronic states", "method": {"name": "r²SCAN+rVV10, with Löwdin's projections of the states", "program": "our DFT code", "known_error": "In our tests on 61 crystals, our DFT code and VASP agreed within 0.05 eV on a centre and 1 point on a share nine times in ten, but another choice of orbitals often changes a share by 10 to 60% of itself, and typically moves a centre by 0.1 eV, or by 0.3 for an early metal's d and 0.7 for a metal's p."}, "notes": ["Our DFT code projects the states on free atoms' orbitals, made orthogonal by Löwdin's method, and our own script averages over energy, so counts and shares are approximate.", "A shell's centre is the mean energy of the middle 80% of its filled states, over all its element's atoms, and its marks are the means around their 10% and 90% points. Its count includes its share of the bonds, so a formally empty shell has one too.", "Energies are from the valence-band top, and states are counted down to −12 eV. A shell may have gaps between its marks, so its centre is a mean and needn't be a level. Weight in a distant band can pull a mark far out, and the centre too.", "The shares of the highest filled and the lowest empty state are means over any states that are degenerate with them. Those within 0.3 eV can differ, since a flatter band nearby can outweigh that state.", "The rest of the states lies in shells that aren't named, such as most elements' outer s, or in no orbital, as between the atoms."], "caution": "Some of these results are doubtful; see the notes after them.", "structure": {"cell": {"a": 7.58, "b": 7.754, "c": 9.162, "alpha": 101.77, "beta": 99.61, "gamma": 97.13}, "sites": [["C", "2i", 0.0371, 0.0315, 0.3637], ["C", "2i", 0.0576, 0.5165, 0.3639], ["C", "2i", 0.1154, 0.4419, 0.6139], ["C", "2i", 0.1338, 0.9436, 0.5945], ["C", "2i", 0.1648, 0.4617, 0.4733], ["C", "2i", 0.163, 0.8643, 0.8324], ["C", "2i", 0.17, 0.9746, 0.4563], ["C", "2i", 0.1755, 0.3712, 0.8634], ["C", "2i", 0.2291, 0.3854, 0.725], ["C", "2i", 0.2437, 0.8854, 0.7095], ["C", "2i", 0.2735, 0.8026, 0.9437], ["C", "2i", 0.4015, 0.3375, 0.7144], ["C", "2i", 0.4368, 0.7782, 0.9029], ["H", "2i", 0.1042, 0.5262, 0.2598], ["H", "2i", 0.2374, 0.775, 0.0468], ["H", "2i", 0.2975, 0.9521, 0.4231], ["H", "2i", 0.4504, 0.2658, 0.0343], ["N", "2i", 0.1359, 0.359, 0.9782], ["N", "2i", 0.4576, 0.7067, 0.2834], ["S", "2i", 0.0547, 0.083, 0.1891], ["S", "2i", 0.4571, 0.8293, 0.732], ["F", "2i", 0.3252, 0.4217, 0.4506]], "relaxed_in": "r²SCAN+rVV10", "starting_structure": "a measured one from the Crystallography Open Database"}, "values": {"filled_shells": {"C 2p": {"electrons_per_atom": 2.6, "centre_eV": -5.53, "lower_mark_eV": -9.9, "upper_mark_eV": -1.6}, "H 1s": {"electrons_per_atom": 0.7, "centre_eV": -6.68, "lower_mark_eV": -10.0, "upper_mark_eV": -4.2}, "N 2p": {"electrons_per_atom": 3.5, "centre_eV": -4.04, "lower_mark_eV": -5.1, "upper_mark_eV": -2.6}, "S 3p": {"electrons_per_atom": 3.8, "centre_eV": -3.8, "lower_mark_eV": -7.7, "upper_mark_eV": -0.7}, "F 2p": {"electrons_per_atom": 5.2, "centre_eV": -6.84, "lower_mark_eV": -10.0, "upper_mark_eV": -3.9}}, "shares_within_0.3_eV_of_the_valence_band_top_percent": {"C 2p": 63, "S 3p": 33, "N 2p": 3, "the rest": 1}, "shares_within_0.3_eV_of_the_conduction_band_bottom_percent": {"C 2p": 72, "N 2p": 24, "F 2p": 2, "S 3p": 1, "the rest": 1}, "shares_of_the_highest_filled_state_percent": {"C 2p": 59, "S 3p": 39, "the rest": 1}, "shares_of_the_lowest_empty_state_percent": {"C 2p": 68, "N 2p": 27, "F 2p": 2, "S 3p": 1, "the rest": 2}}, "ground_state": {"method": "r²SCAN+rVV10", "program": "our DFT code", "energy_above_hull_meV_per_atom": 379, "magnetic_order": "none"}, "notes_on_the_results": {"notes": ["What a shell has below the lowest energy that is counted, as in the 2s bands of N, O and F, is left out, so its count can be short. That limit may run through a band here, so the marks and centres of F 2p may depend on it.", "The remaining notes are on the crystal's structure and ground state.", "Its volume ends 6% smaller than in the measured structure from which it began. The calculation leaves out thermal and zero-point expansion.", "In r²SCAN+rVV10, a gap as narrow as this crystal's is often half the real one, or less."]}, "run_times": {"this_property": ["Our DFT code, r²SCAN+rVV10 single point with density of states (44 atoms, 4×4×4 k-mesh, 448-point k-mesh for the density of states): 1.7 min on 16 vCPUs (AMD EPYC)."]}}